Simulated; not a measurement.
{"film": "amorphous SnO₂", "defect": "one added H", "method": "Plane-wave PAW DFT in our DFT code, at the one k-point (¼, ¼, ¼) and at the film's own fixed lattice. r²SCAN found the structures, with the middle of a smooth cutoff at 330 eV in the searches and then at 540 eV. HSE06, DD-PBE0 and HISS are single points at those structures, at 510 eV. DD-PBE0 has 1/ε∞ = 0.259 of exact exchange, by the film's calculated ε∞, and HISS is a double range-separated hybrid. An even number of electrons was relaxed without spin, and then tested for a lower magnetic state in r²SCAN, but in the hybrids only at saddles with a narrow gap. \"HSE06, relaxed\" is no single point, but has each structure converged again in HSE06. At each charge DFT relaxed starting structures about the site, and for a full shell that stayed there a learned potential proposed more. The lowest form at the site was taken, which needn't be the lowest in the cell. Where hops were searched, it then settled, step by step, into any lower minimum that it reaches with its electrons kept, either over less than 0.2 eV or, if that minimum is no hop away, by a way no higher than its lowest hop. Values are for the settled form unless they say otherwise. H was searched throughout one sphere, of radius 3.5 Å about an O, so its forms lie at different places. At +1 it's a hydroxyl. At −1 it was searched as H⁻ on metal, and separately as a hydroxyl beside two electrons that metals trap within 4.2 Å of the H, and a level takes the lower of those in each method unless it says otherwise. That second search mostly began by drawing two metals together as the O between them made way, or by making room for a lone pair on any Sn, Sb or Ge. It had no learned potential, hops or settling, so how fast its form arises is unknown, and charge 0 wasn't started from it. A formation energy has the Fermi level at the conduction edge, counts O from ½O₂ and H from ½H₂ at rest, and has Kumagai and Oba's correction for a charge's images. A level (q/q′) is the Fermi level at which those charges tie. Levels are counted from the same method's conduction edge in the perfect cell, with its atoms at rest, so a negative one is in the gap and a positive one in the band. A hop moves an O or H by over 1.5 Å to another site, or changes what an H is bonded to. It keeps any trapped electrons at every minimum and saddle on its way, and in r²SCAN has a barrier back of at least 0.15 eV. Its barrier is r²SCAN's highest saddle over the start, with no zero-point energy or correction for images. Where it has several, those within 0.1 eV of that one were tested too, and some lower ones, as where its prefactor is large. Its rate adds the waiting time over any of them that lengthens the wait by a quarter or more in some method. An untested one may still be the slowest. A rate is along that one way, and counts no time in any minimum but the start. A hop's end may fall further. A single hop may be undone, so these aren't the activation energies of diffusion. Rates are from harmonic transition-state theory with quantum modes and no thermal expansion, times Skodje and Truhlar's tunnelling factor for a parabolic barrier. A prefactor is one saddle's rate divided by exp(−barrier/kT), so it includes the zero-point energy, which the barrier leaves out. Every method's rate has r²SCAN's prefactor, in which any other mode within 15 cm⁻¹ of zero counts as 15. A site that has no such form, as one that traps nothing, has no value. A hop is a site's lowest of its sort in r²SCAN, even where the defect would sooner ionise. A site has no value where none of that sort was converged, and may have none where its search suggests a lower one, so those that have one needn't be typical. Nor has it one in a method in which the hop is shallow, with a filled level at its start or a counted saddle over the conduction edge or within 0.3 eV of it. Two sites of a cell that give the same values, as where they lead to one form, count once. Each quantity is over the sites that have it in all the methods shown, and a method that lacks over a fifth of its sites isn't shown. Sites are grouped by the metals about the vacant site, the hydroxyl's O or the hydride, and for a level about the O that was taken out.", "film's_making": "The film is modelled by 6 cubic and periodic cells of 156 atoms, with no surface and no hydrogen of their own. They're fully oxidised (Sn at +4), so no cation dopes them, and they have no carriers. A learned potential cooled each from a melt, at 30 K/ps from 1,900 to 700 K, at no pressure. r²SCAN relaxed the cells to zero pressure, though a cube keeps a shear stress, mostly of 1 to 2 GPa, and aged them: it put a vacancy (neutral, and +2) or a proton at each O, or a hydride beside each metal atom, relaxed, undid that and relaxed again, and kept forms that were over 0.04 eV lower with no O–O or metal–metal bond. A wider search can still find lower ones. A sputtered or ALD film isn't made so, and its structure may differ.", "known_errors": {"levels": "A random sample of defects was repeated, across some tens of amorphous oxides of In or Sn with various other cations. At the same structures, 34 r²SCAN levels differed in VASP by 0.03 eV, and 70 formation energies by 0.05 (root mean squares; 2 and 4% of the gap). From each method's conduction edge, 136 levels lay on average 0.53 eV higher in r²SCAN than in the RPA with G₀W₀'s edge, and 0.38 higher in HSE06 (20 and 14% of G₀W₀'s gap). DD-PBE0's and HISS's differed from the RPA's by 2 and 4% of it (root mean squares), though their gaps are 19 and 23% wider. None of those was a one-electron level, or that of a hydroxyl's own search. At 16 sites in ten oxides with other cations than In, Ga and Zn, about 50% more starts were added to r²SCAN's search for a hydroxyl at −1. Fourteen kept their energy within 0.05 eV. One came out 0.09 eV higher, and one 0.74 lower, which lowers its level by about a third of r²SCAN's gap. The following tests are of the same methods in amorphous In–Ga–Zn oxides. At 34 sites r²SCAN's search was repeated with twice the effort and another seed. Of their 60 forms, 49 kept their energy within 0.05 eV. Seven came out lower, by up to 0.4 eV (about 30% of r²SCAN's gap), and four higher, by up to 0.75. Forms in five compositions were relaxed again in cells eight times as large, in r²SCAN at the lower cutoff and with no new search. Some bare vacancies then gave their electrons to the band, and fell by 0.4 to 1.5 eV (30% of r²SCAN's gap or more), so the small cell can hold forms that a film wouldn't. They were all three neutral ones whose filled level lay within 0.3 eV of the conduction edge, three of 13 from there to 0.7, and seven of nine at +1 within 0.6, but none of 13 deeper forms. With electrons kept at the defect, 39 levels moved by 0.05 eV (root mean square; 4% of that gap), and 81 formation energies by 0.06, but 20 others, in which more than five atoms move over 0.5 Å, by 0.18 (15%). Those tests were made before the hydroxyl was searched at −1. With about twice the starts its energy stayed within 0.05 eV at 17 of 24 sites, fell at six, by up to 0.3 eV (about 25% of r²SCAN's gap), and rose at one, by 0.4. A site then also starts from the whole cell's other minima, which lowered about one in eight, by a median of 0.3 eV and up to 1.2. Others may be missed by as much. In cells eight times as large, 20 forms with two electrons trapped beside one H were relaxed again too. Five of the nine whose filled level lay over r²SCAN's conduction edge or within 0.3 eV of it gave them to the band, but none of 11 deeper ones. With their electrons kept, their levels moved by 0.05 eV (root mean square; 3% of r²SCAN's gap). With the hydroxyl, 13 r²SCAN levels differed in VASP by 0.02 eV (2% of the gap), and 11 lay on average 0.57 eV over the RPA's, HSE06's 0.36 over, DD-PBE0's 0.04 under and HISS's 0.06 over (19, 12, 1 and 2% of G₀W₀'s gap). The correction for images puts its whole charge at the H, which by a model of two point charges lowers its level by about 0.02 eV.", "hops": "A random sample of defects was repeated, across some tens of amorphous oxides of In or Sn with various other cations. At the same structures, 55 r²SCAN barriers differed in VASP by 0.04 eV (root mean square; 5% of their mean). Against the RPA at the same structures, 227 barriers differed by 14% of their mean in r²SCAN, 8% in HSE06, 7% in DD-PBE0 and 18% in HISS (root mean squares). On average r²SCAN's were 7% lower, and HISS's 7% higher. The following tests are of the same methods in amorphous In–Ga–Zn oxides, and not in this film. At 34 sites r²SCAN's search was repeated with twice the effort and another seed. Of their 50 lowest barriers, 37 stayed within 0.05 eV. The rest moved by a median of 24%, and three several-fold, mostly as the defect began in another form. At the full cutoff and with opposite finite differences, 12 hops' r²SCAN prefactors moved by 0.08 of a decade (root mean square; 20%), but the harmonic approximation itself wasn't tested. Converged again in cells eight times as large, in r²SCAN at the lower cutoff, 61 barriers moved by 0.10 eV (root mean square; 12% of their mean), and most where the defect rearranges the film widely. Nine more had saddles whose filled level lay over r²SCAN's conduction edge or within 0.3 eV of it, and at least four of those ionised. Even with their electrons kept at the defect, the nine fell by 25% on average (17% in HSE06 at those structures), and two by over 75%. "}, "lab_check": {"levels": "Nothing that this method gives for defects in this film has been checked against measurements. Against six measured amorphous oxides with Sn or Mg, HSE06's gaps were on average 31% too narrow, and HISS's and DD-PBE0's 12 and 15% off (root mean squares). What follows is of the same method in oxides of In, Ga and Zn alone. We found no measured thermodynamic level or formation energy of this defect in an amorphous film, so those and their trends with composition are unchecked. r²SCAN and HSE06 make H a shallow donor in crystalline ZnO, In₂O₃ and β-Ga₂O₃, as H or muonium is observed to be, while DD-PBE0 and HISS put its (+1/−1) level 0.3 eV under β-Ga₂O₃'s conduction edge. In dense amorphous InGaZnO₄ each method makes the lowest H⁺ stabler than the lowest H⁻ up to the conduction edge, in all eight cells, and in HSE06 no neutral atom was stable at any of 58 sites, as measured carriers and muons imply. A hydroxyl beside two trapped electrons, which was searched after that check, is stabler than the cell's lowest H⁺ at the edge in one of them in DD-PBE0 and HISS, and in none in r²SCAN or HSE06. With no bar set, H⁻'s filled level there (at the 50 or so sites where it stood out from the valence band) was on average 27% shallower in HSE06 than a measured state that grows with H but may be OH's, and 3 to 6% deeper in HISS and DD-PBE0. Five of hydrogen's harmonic wavenumbers in crystalline ZnO and In₂O₃ were 5.3% from measured ones in r²SCAN (root mean square, with the stretches' anharmonicity taken out), which just misses our bar of 5%. HSE06's gap of amorphous InGaZnO₄ is 21% under measured ones, and DD-PBE0's and HISS's are 8 to 9% over.", "hops": "Nothing that this method gives for defects in this film has been checked against measurements. Against six measured amorphous oxides with Sn or Mg, HSE06's gaps were on average 31% too narrow, and HISS's and DD-PBE0's 12 and 15% off (root mean squares). What follows is of the same method in oxides of In, Ga and Zn alone. We found no measurement of single hops in a film, or of H⁻'s, so only H⁺'s long-range diffusion was tested. For H⁺ in crystalline In₂O₃, HSE06's diffusivity at 450 °C was 6 times the measured one, within our bar of 30 times, but its activation energy was 44% (0.21 eV) too high, which misses our bar of 25%. In amorphous InGaZnO₄, HSE06's diffusivity (a geometric mean of eight cells) was off from four measured ones by a factor of 12 (from the logarithms' root mean square), within the bar of 30, being about 12 times too low at 100 °C and 19 times too high at 400. Its activation energy was 54% (0.44 eV) over the slope through those four, which misses the bar of 25%, and the other methods' were 46 to 68% over. The search was widened after the first comparison, in which HSE06 had a factor of 14 and 61%. The four are from one study, by way of a later paper's figure, of films rich in H whose ratio we took to be 1:1:1, and don't lie on one line: deuterium's slope up to 200 °C is 0.89 eV, and H's from 300 °C is 1.29. In crystalline ZnO, where we set no bar as measured slopes disagree, HSE06's diffusivity at 300 °C was about 85 times two measured ones, which traps may lower. Models of films' anneals and transistors' drift that were built on like calculations have missed their tests against measurements."}, "density_g/cm³": 6.41, "sites": "18 in 6 cells, each chosen at random, apart from its cell's others", "mean_gap_eV": {"r²SCAN": 1.02, "HSE06": 2.01, "DD-PBE0": 2.8, "HISS": 2.99, "HSE06, relaxed": 2.11}, "sites_that_trap_no_further_electrons_in_r²SCAN,_which_alone_searched_them": 0, "other_sites_by_their_stable_charge_at_the_conduction_edge,_before_any_hop": {"r²SCAN": {"+1": 18}, "HSE06": {"+1": 18}, "DD-PBE0": {"+1": 18}, "HISS": {"+1": 18}, "HSE06, relaxed": {"+1": 16}}, "sites_whose_lowest_way_out_found_in_r²SCAN_is_to_ionise,_by_charge": {"−1": 12}, "the level (+1/−1) from the conduction edge, in eV": {"sites": 16, "mean": {"r²SCAN": 0.98, "HSE06": 0.87, "DD-PBE0": 0.53, "HISS": 0.59, "HSE06, relaxed": 0.8}, "standard_deviation": {"r²SCAN": 0.23, "HSE06": 0.24, "DD-PBE0": 0.24, "HISS": 0.29, "HSE06, relaxed": 0.24}, "least": {"r²SCAN": 0.69, "HSE06": 0.48, "DD-PBE0": 0.13, "HISS": 0.07, "HSE06, relaxed": 0.41}, "most": {"r²SCAN": 1.51, "HSE06": 1.44, "DD-PBE0": 1.1, "HISS": 1.22, "HSE06, relaxed": 1.38}, "note": "At 7 of those 16 sites it rests on a form that is shallow in r²SCAN, with a filled level over the conduction edge or within 0.3 eV of it, and half or more of such forms ionised in a larger cell of an In–Ga–Zn oxide."}, "the level (+1/−1) from the conduction edge once each charge has made the most downhill of its lowest few hops, if any, in eV": {"sites": 16, "mean": {"r²SCAN": 0.99, "HSE06": 0.88, "DD-PBE0": 0.54, "HISS": 0.6, "HSE06, relaxed": 0.81}, "standard_deviation": {"r²SCAN": 0.27, "HSE06": 0.27, "DD-PBE0": 0.27, "HISS": 0.3, "HSE06, relaxed": 0.28}, "least": {"r²SCAN": 0.41, "HSE06": 0.3, "DD-PBE0": -0.03, "HISS": 0.02, "HSE06, relaxed": 0.21}, "most": {"r²SCAN": 1.59, "HSE06": 1.51, "DD-PBE0": 1.18, "HISS": 1.32, "HSE06, relaxed": 1.46}, "note": "At 7 of those 16 sites it rests on a form that is shallow in r²SCAN, with a filled level over the conduction edge or within 0.3 eV of it, and half or more of such forms ionised in a larger cell of an In–Ga–Zn oxide."}, "the formation energy at charge +1, in eV": {"sites": 18, "mean": {"r²SCAN": -1.64, "HSE06": -1.55, "DD-PBE0": -1.22, "HISS": -1.25, "HSE06, relaxed": -1.49}, "standard_deviation": {"r²SCAN": 0.28, "HSE06": 0.28, "DD-PBE0": 0.29, "HISS": 0.33, "HSE06, relaxed": 0.28}, "least": {"r²SCAN": -2.02, "HSE06": -1.96, "DD-PBE0": -1.63, "HISS": -1.86, "HSE06, relaxed": -1.93}, "most": {"r²SCAN": -1.04, "HSE06": -0.9, "DD-PBE0": -0.56, "HISS": -0.51, "HSE06, relaxed": -0.83}, "HSE06's_mean_by_the_metals": {"Sn2": "-1.60 at 15 sites", "Sn3": "-1.27 at 3 sites"}}, "the formation energy at charge −1, in eV": {"sites": 16, "mean": {"r²SCAN": 0.35, "HSE06": 0.2, "DD-PBE0": -0.13, "HISS": -0.05, "HSE06, relaxed": 0.13}, "standard_deviation": {"r²SCAN": 0.44, "HSE06": 0.44, "DD-PBE0": 0.44, "HISS": 0.49, "HSE06, relaxed": 0.43}, "least": {"r²SCAN": -0.38, "HSE06": -0.49, "DD-PBE0": -0.82, "HISS": -0.72, "HSE06, relaxed": -0.56}, "most": {"r²SCAN": 1.28, "HSE06": 1.2, "DD-PBE0": 0.87, "HISS": 1.11, "HSE06, relaxed": 1.14}, "note": "At 7 of those 16 sites it rests on a form that is shallow in r²SCAN, with a filled level over the conduction edge or within 0.3 eV of it, and half or more of such forms ionised in a larger cell of an In–Ga–Zn oxide."}, "the highest filled Kohn–Sham level with over 8% on H, where that is near or over the valence edge, at charge −1, from the conduction edge, in eV": {"sites": 13, "mean": {"HSE06": -1.52, "DD-PBE0": -2.29, "HISS": -2.33}, "standard_deviation": {"HSE06": 0.33, "DD-PBE0": 0.34, "HISS": 0.37}, "least": {"HSE06": -2.21, "DD-PBE0": -2.99, "HISS": -3.01}, "most": {"HSE06": -1.06, "DD-PBE0": -1.82, "HISS": -1.77}, "note": "It leaves out any site whose level is buried in the valence band in one of these methods, and so may be too shallow."}, "the trapped electrons' Kohn–Sham level, where it's the highest filled one, at charge −1, from the conduction edge, in eV": {"sites": 16, "mean": {"HSE06": -0.95, "DD-PBE0": -1.67, "HISS": -1.49, "HSE06, relaxed": -1.09}, "standard_deviation": {"HSE06": 0.49, "DD-PBE0": 0.52, "HISS": 0.61, "HSE06, relaxed": 0.42}, "least": {"HSE06": -1.7, "DD-PBE0": -2.44, "HISS": -2.38, "HSE06, relaxed": -1.79}, "most": {"HSE06": -0.09, "DD-PBE0": -0.76, "HISS": -0.43, "HSE06, relaxed": -0.42}, "note": "It leaves out any site whose level is buried in the valence band in one of these methods, and so may be too shallow. At 7 of those 16 sites it rests on a form that is shallow in r²SCAN, with a filled level over the conduction edge or within 0.3 eV of it, and half or more of such forms ionised in a larger cell of an In–Ga–Zn oxide."}, "the level (+1/−1) from the conduction edge with H⁻ alone at −1, in eV": {"sites": 15, "mean": {"r²SCAN": 1.65, "HSE06": 1.56, "DD-PBE0": 1.22, "HISS": 1.22, "HSE06, relaxed": 1.5}, "standard_deviation": {"r²SCAN": 0.3, "HSE06": 0.29, "DD-PBE0": 0.29, "HISS": 0.31, "HSE06, relaxed": 0.3}, "least": {"r²SCAN": 0.94, "HSE06": 0.85, "DD-PBE0": 0.51, "HISS": 0.48, "HSE06, relaxed": 0.77}, "most": {"r²SCAN": 2.04, "HSE06": 1.96, "DD-PBE0": 1.62, "HISS": 1.64, "HSE06, relaxed": 1.91}}, "the formation energy at charge −1 with H⁻ alone, in eV": {"sites": 15, "mean": {"r²SCAN": 1.69, "HSE06": 1.6, "DD-PBE0": 1.25, "HISS": 1.21, "HSE06, relaxed": 1.54}, "standard_deviation": {"r²SCAN": 0.59, "HSE06": 0.58, "DD-PBE0": 0.58, "HISS": 0.62, "HSE06, relaxed": 0.58}, "least": {"r²SCAN": 0.65, "HSE06": 0.59, "DD-PBE0": 0.23, "HISS": 0.07, "HSE06, relaxed": 0.52}, "most": {"r²SCAN": 2.6, "HSE06": 2.48, "DD-PBE0": 2.13, "HISS": 2.12, "HSE06, relaxed": 2.42}, "HSE06's_mean_by_the_metals": {"Sn": "1.63 at 12 sites", "Sn2": "1.47 at 3 sites"}}, "the energy at charge −1 of the hydroxyl beside trapped electrons, over H⁻'s, in eV": {"sites": 13, "mean": {"r²SCAN": -1.24, "HSE06": -1.3, "DD-PBE0": -1.28, "HISS": -1.16, "HSE06, relaxed": -1.31}, "standard_deviation": {"r²SCAN": 0.49, "HSE06": 0.47, "DD-PBE0": 0.48, "HISS": 0.52, "HSE06, relaxed": 0.48}, "least": {"r²SCAN": -2.33, "HSE06": -2.2, "DD-PBE0": -2.18, "HISS": -2.02, "HSE06, relaxed": -2.25}, "most": {"r²SCAN": -0.51, "HSE06": -0.69, "DD-PBE0": -0.64, "HISS": -0.35, "HSE06, relaxed": -0.72}, "note": "At 6 of those 13 sites it rests on a form that is shallow in r²SCAN, with a filled level over the conduction edge or within 0.3 eV of it, and half or more of such forms ionised in a larger cell of an In–Ga–Zn oxide."}, "the barrier of the lowest hop found at charge +1 (the proton moves to another O), in eV": {"sites": 13, "mean": {"r²SCAN": 0.5, "HSE06": 0.54, "DD-PBE0": 0.55, "HISS": 0.62, "HSE06, relaxed": 0.54}, "standard_deviation": {"r²SCAN": 0.25, "HSE06": 0.27, "DD-PBE0": 0.27, "HISS": 0.32, "HSE06, relaxed": 0.27}, "least": {"r²SCAN": 0.24, "HSE06": 0.27, "DD-PBE0": 0.27, "HISS": 0.24, "HSE06, relaxed": 0.26}, "most": {"r²SCAN": 1.1, "HSE06": 1.12, "DD-PBE0": 1.13, "HISS": 1.22, "HSE06, relaxed": 1.12}}, "log10 of the rate per second of the lowest hop found at charge +1 (the proton moves to another O), at 100 °C": {"sites": 13, "mean": {"r²SCAN": 6.8, "HSE06": 6.3, "DD-PBE0": 6.2, "HISS": 5.2, "HSE06, relaxed": 6.2}, "standard_deviation": {"r²SCAN": 3.5, "HSE06": 3.8, "DD-PBE0": 3.8, "HISS": 4.4, "HSE06, relaxed": 3.8}}, "log10 of the rate per second of the lowest hop found at charge +1 (the proton moves to another O), at 250 °C": {"sites": 13, "mean": {"r²SCAN": 8.5, "HSE06": 8.1, "DD-PBE0": 8.0, "HISS": 7.4, "HSE06, relaxed": 8.1}, "standard_deviation": {"r²SCAN": 2.5, "HSE06": 2.7, "DD-PBE0": 2.7, "HISS": 3.1, "HSE06, relaxed": 2.7}}, "log10 of the rate per second of the lowest hop found at charge +1 (the proton moves to another O), at 400 °C": {"sites": 13, "mean": {"r²SCAN": 9.4, "HSE06": 9.1, "DD-PBE0": 9.1, "HISS": 8.6, "HSE06, relaxed": 9.1}, "standard_deviation": {"r²SCAN": 1.9, "HSE06": 2.1, "DD-PBE0": 2.1, "HISS": 2.4, "HSE06, relaxed": 2.1}}, "the barrier of the lowest hop found at charge −1 (from H on metal to a hydroxyl), in eV": {"sites": 4, "mean": {"HSE06": 0.73, "DD-PBE0": 0.74, "HISS": 0.83, "HSE06, relaxed": 0.73}, "standard_deviation": {"HSE06": 0.43, "DD-PBE0": 0.43, "HISS": 0.43, "HSE06, relaxed": 0.44}, "least": {"HSE06": 0.36, "DD-PBE0": 0.38, "HISS": 0.42, "HSE06, relaxed": 0.37}, "most": {"HSE06": 1.28, "DD-PBE0": 1.3, "HISS": 1.38, "HSE06, relaxed": 1.29}, "note": "In r²SCAN the defect would probably ionise first at 1 of them, and the hop is shallow at 1 of them, where a larger cell would probably lower its barrier."}, "log10 of the rate per second of the lowest hop found at charge −1 (from H on metal to a hydroxyl), at 100 °C": {"sites": 4, "mean": {"HSE06": 4.2, "DD-PBE0": 4.0, "HISS": 2.7, "HSE06, relaxed": 4.2}, "standard_deviation": {"HSE06": 5.8, "DD-PBE0": 5.8, "HISS": 5.8, "HSE06, relaxed": 5.9}}, "log10 of the rate per second of the lowest hop found at charge −1 (from H on metal to a hydroxyl), at 250 °C": {"sites": 4, "mean": {"HSE06": 6.8, "DD-PBE0": 6.7, "HISS": 5.8, "HSE06, relaxed": 6.8}, "standard_deviation": {"HSE06": 4.1, "DD-PBE0": 4.1, "HISS": 4.1, "HSE06, relaxed": 4.2}}, "log10 of the rate per second of the lowest hop found at charge −1 (from H on metal to a hydroxyl), at 400 °C": {"sites": 4, "mean": {"HSE06": 8.3, "DD-PBE0": 8.2, "HISS": 7.5, "HSE06, relaxed": 8.3}, "standard_deviation": {"HSE06": 3.2, "DD-PBE0": 3.2, "HISS": 3.2, "HSE06, relaxed": 3.3}}, "the barrier of the lowest hop found at charge −1 (H moves among the metals), in eV": {"sites": 6, "mean": {"r²SCAN": 0.79, "HSE06": 0.8, "DD-PBE0": 0.81, "HISS": 0.89, "HSE06, relaxed": 0.81}, "standard_deviation": {"r²SCAN": 0.77, "HSE06": 0.73, "DD-PBE0": 0.73, "HISS": 0.76, "HSE06, relaxed": 0.73}, "least": {"r²SCAN": 0.2, "HSE06": 0.25, "DD-PBE0": 0.25, "HISS": 0.24, "HSE06, relaxed": 0.24}, "most": {"r²SCAN": 2.3, "HSE06": 2.22, "DD-PBE0": 2.22, "HISS": 2.31, "HSE06, relaxed": 2.22}, "note": "In r²SCAN the defect would probably ionise first at 3 of them."}, "log10 of the rate per second of the lowest hop found at charge −1 (H moves among the metals), at 100 °C": {"sites": 6, "mean": {"r²SCAN": 2.2, "HSE06": 2.0, "DD-PBE0": 1.9, "HISS": 0.9, "HSE06, relaxed": 2.0}, "standard_deviation": {"r²SCAN": 10.2, "HSE06": 9.6, "DD-PBE0": 9.6, "HISS": 10.0, "HSE06, relaxed": 9.6}}, "log10 of the rate per second of the lowest hop found at charge −1 (H moves among the metals), at 250 °C": {"sites": 6, "mean": {"r²SCAN": 5.2, "HSE06": 5.1, "DD-PBE0": 5.0, "HISS": 4.3, "HSE06, relaxed": 5.0}, "standard_deviation": {"r²SCAN": 7.1, "HSE06": 6.7, "DD-PBE0": 6.7, "HISS": 7.0, "HSE06, relaxed": 6.7}}, "log10 of the rate per second of the lowest hop found at charge −1 (H moves among the metals), at 400 °C": {"sites": 6, "mean": {"r²SCAN": 6.8, "HSE06": 6.8, "DD-PBE0": 6.7, "HISS": 6.1, "HSE06, relaxed": 6.7}, "standard_deviation": {"r²SCAN": 5.5, "HSE06": 5.1, "DD-PBE0": 5.2, "HISS": 5.3, "HSE06, relaxed": 5.2}}}